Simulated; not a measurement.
{"formula": "Sc2PdAu", "space_group": "Fm-3m", "property": "orbital make-up of the electronic states", "method": {"name": "r²SCAN, with Löwdin's projections of the states", "program": "our DFT code", "known_error": "In our tests on 61 crystals, our DFT code and VASP agreed within 0.05 eV on a centre and 1 point on a share nine times in ten, but another choice of orbitals often changes a share by 10 to 60% of itself, and typically moves a centre by 0.1 eV, or by 0.3 for an early metal's d and 0.7 for a metal's p."}, "notes": ["Our DFT code projects the states on free atoms' orbitals, made orthogonal by Löwdin's method, and our own script averages over energy, so counts and shares are approximate.", "A shell's centre is the mean energy of the middle 80% of its filled states, over all its element's atoms, and its marks are the means around their 10% and 90% points. Its count includes its share of the bonds, so a formally empty shell has one too.", "Energies are from the Fermi level, and states are counted down to −12 eV, or −17 for Sc 3d. A shell may have gaps between its marks, so its centre is a mean and needn't be a level. Weight in a distant band can pull a mark far out, and the centre too.", "Densities of states are of both spins, and are converged to about 5%, except beside narrow peaks and in dips. Those at the Fermi level are averaged over about 0.1 eV, so beside a steep edge they take in its tail.", "The rest of the states lies in shells that aren't named, such as most elements' outer s, or in no orbital, as between the atoms. Most metals' empty p shells aren't projected on, so their neighbours' counts and shares take in part of that weight.", "The d shell of Sc is wide enough to take in part of the neighbours' states, so its weight in the filled states and at the Fermi level can be too high.", "These states are calculated without spin–orbit coupling, which would split Au 5d."], "structure": {"cell": {"a": 6.68}, "sites": [["Sc", "8c", 0.25, 0.25, 0.25], ["Pd", "4a", 0, 0, 0], ["Au", "4b", 0.5, 0.5, 0.5]], "relaxed_in": "r²SCAN", "starting_structure": "a calculated one from the Alexandria database"}, "values": {"filled_shells": {"Sc 3d": {"electrons_per_atom": 1.8, "centre_eV": -2.42, "lower_mark_eV": -5.6, "upper_mark_eV": -0.3}, "Pd 4d": {"electrons_per_atom": 9.3, "centre_eV": -3.43, "lower_mark_eV": -4.5, "upper_mark_eV": -2.5}, "Au 5d": {"electrons_per_atom": 9.6, "centre_eV": -5.45, "lower_mark_eV": -5.8, "upper_mark_eV": -4.3}}, "states_at_the_fermi_level_per_eV_per_atom": 0.68, "mean_states_per_eV_per_atom_in_ranges_from_the_fermi_level": {"−1.5 to 0 eV": 0.49, "−0.3 to 0 eV": 0.66, "0 to 0.3 eV": 0.68, "0 to 1.5 eV": 1.14}, "shares_at_the_fermi_level_percent": {"Sc 3d": 57, "Pd 4d": 8, "Au 5d": 4, "the rest": 31}, "states_at_the_fermi_level_per_eV_per_atom_of_its_element": {"Sc 3d": 0.77, "Pd 4d": 0.21, "Au 5d": 0.11}}, "ground_state": {"method": "r²SCAN", "program": "our DFT code", "energy_above_hull_meV_per_atom": 9, "magnetic_order": "none"}, "notes_on_the_results": {"notes": ["Within 1.5 eV of the Fermi level the density of states, per eV and atom and averaged over about 0.1 eV, is highest (1.91) at +0.90 eV. It stays above half of that from +0.48 to +1.08 eV. Within 1.5 eV of the Fermi level it is lowest (0.30) at −1.30 eV.", "The remaining notes are on the crystal's structure and ground state.", "The crystal's relaxation began in space group Fmmm with 4 atoms in the primitive cell, and ended within 0.03 Å of the higher symmetry of space group Fm-3m."]}, "run_times": {"this_property": ["Our DFT code, r²SCAN single point with density of states (4 atoms, 9×9×9 k-mesh, 17×17×17 k-mesh for the density of states): 12 s on 4 vCPUs (AMD EPYC)."]}}